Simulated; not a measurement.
{"formula": "BaZnO2", "space_group": "P3_121", "property": "vacancy", "of": {"defect": "Zn vacancy", "charge": 0}, "method": {"name": "r²SCAN supercell, relaxed in a fixed cell", "program": "dft", "known_error": "In 25 pure metals the vacancy's energy was 0.3 eV from the measured one on average and up to 1.1 eV off, and five vacancies other than O's in compounds with a gap were 0.2 to 1.1 eV too low; no alloy or metallic compound was checked, and of magnetic compounds only two oxides, whose O vacancies were 0.3 and 0.9 eV too high."}, "notes": ["It is in a supercell of 72 atoms that repeats every 10.2 Å.", "In the compound the chemical potential of Zn is at most its element's, and wherever it is lower, the vacancy costs less by as much.", "Only the neutral defect was calculated, though in a crystal with a gap a charged one may cost less.", "The remaining notes are on the crystal's structure and ground state.", "The gap in r²SCAN is typically 20 to 30% too narrow, by our tests."], "caution": "Some of these results are doubtful; see the notes after them.", "values": {"formation_energy_with_its_atom_put_in_its_element_eV": 5.25, "the_same_with_no_atom_moved_eV": 6.03, "element_as": "hcp Zn (space group P6_3/mmc)", "change_of_net_moment_muB": 2.0}, "structure": {"cell": {"a": 5.88, "c": 6.729}, "sites": [["Ba", "3a", 0.3458, 0, "1/3"], ["Zn", "3b", 0.4162, 0, "5/6"], ["O", "6c", 0.1269, 0.7035, 0.9592]], "relaxed_in": "r²SCAN", "starting_structure": "a measured one from the Crystallography Open Database"}, "ground_state": {"method": "r²SCAN", "program": "dft", "energy_above_hull_meV_per_atom": 0, "magnetic_order": "none"}, "notes_on_the_results": {"notes": ["Relaxing moves the nearest atoms: 4 O by 0.18 Å outwards.", "The crystal's gap in r²SCAN is 2.86 eV, and the vacancy leaves 2.0 empty states about 0.2 eV above the valence band.", "Many real oxides, nitrides and halides trap a hole on one or two anions beside a cation's vacancy, and a functional without exact exchange tends to spread it. So such a vacancy's empty levels may lie much deeper in the gap, and nothing here shows that it is a shallow acceptor.", "A learned potential (PET-OMat) gave DFT its first guess, and found no other low minimum by pushing the atoms around this vacancy. Four further starting structures for DFT had a new bond between two of the vacancy's anions. Those gave no clearly lower form. Also relaxed: the same site from a starting structure with bonded anions, 0.19 eV higher (its largest move is O's 1.97 Å, its shortest new contact is O–O at 1.48 Å and its highest filled level lies about 0.3 eV above the valence band); the same site from a starting structure with bonded anions, 0.45 eV higher (its largest move is O's 1.10 Å, its shortest new contact is O–O at 1.50 Å and its highest filled level lies about 0.8 eV above the valence band); the same site from a starting structure with bonded anions, 0.64 eV higher (its largest move is O's 2.19 Å and its shortest new contact is O–O at 1.46 Å); the same site from a starting structure with bonded anions, 1.57 eV higher."]}, "run_times": {"this_property": ["The learned potential PET-OMat, relaxations of a supercell with a vacancy (71 atoms, 1 defect position): 67 s on 16 vCPUs (AMD EPYC).", "r²SCAN relaxation in a fixed cell, 7 runs (2×2×2 k-mesh): from 35 s (71 atoms, 5 steps) to 97 s (71 atoms, 15 steps) on 16 vCPUs (AMD EPYC), summing to 7.2 min.", "r²SCAN single point, 14 runs (71 atoms, spin-polarised): from 35 s (2×2×2 k-mesh) to 96 s (18 k-points) on 16 vCPUs (AMD EPYC), summing to 12 min.", "r²SCAN single point, 2 runs (12 atoms): 5 s (48 k-points) and 8 s (108 k-points) on 4 vCPUs.", "Together these used 5.4 vCPU-hours.", "Its runs, timed or not, include those on the perfect crystal, but not any shared ones behind its element's energy."]}}